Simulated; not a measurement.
{"formula": "Zn2Ga2O5", "space_group": "R3m", "property": "effective masses", "method": {"name": "r²SCAN without spin–orbit coupling or phonons, as the bare bands' conductivity masses, averaged over each edge's carriers at 300 K", "program": "The DFT code and BoltzTraP2 26.3.1"}, "notes": ["A carrier's mass is the harmonic mean over directions.", "The distance to the next band is the least at one k-point, among the states within 0.1 eV of the edge.", "Values are capped at 50 mₑ. A heavier mass is only rough, and the interpolation's noise can make it far too light.", "The remaining notes are on the crystal's structure and ground state.", "The gap of an oxide of Zn, Cd, In or tetravalent Sn in r²SCAN is often half the real one."], "caution": "Some of these results are doubtful; see the notes after them.", "structure": {"cell": {"a": 3.176, "c": 33.636}, "sites": [["Zn", "3a", 0, 0, 0], ["Zn", "3a", 0, 0, 0.1598], ["Ga", "3a", 0, 0, 0.4133], ["Ga", "3a", 0, 0, 0.5798], ["O", "3a", 0, 0, 0.08], ["O", "3a", 0, 0, 0.2183], ["O", "3a", 0, 0, 0.3538], ["O", "3a", 0, 0, 0.4728], ["O", "3a", 0, 0, 0.9415]], "relaxed_in": "r²SCAN", "starting_structure": "a calculated one from the Alexandria database"}, "values": {"electron_mass_mₑ": 0.24, "electron_masses_by_direction_mₑ": {"in the ab plane": 0.24, "along c": 0.25}, "electron_density_of_states_mass_mₑ": 0.24, "effective_density_of_conduction_states_at_300_K_per_cm3": 2.9e+18, "conduction_bottom_at": "Γ", "distance_to_the_next_conduction_band_eV": 1.98, "hole_mass_mₑ": 2.4, "hole_masses_by_direction_mₑ": {"in the ab plane": 1.6, "along c": "over 50"}, "hole_density_of_states_mass_mₑ": 7.2, "effective_density_of_valence_states_at_300_K_per_cm3": 4.9e+20, "valence_top_at": "Γ", "distance_to_the_next_valence_band_eV": 0.0}, "ground_state": {"method": "r²SCAN", "program": "dft", "energy_above_hull_meV_per_atom": 89, "magnetic_order": "none"}, "notes_on_the_results": {"notes": ["Holes, whose edge lies at Γ: 1.59 mₑ in the ab plane and 440 along c, with a harmonic mean of 2.39. Their density-of-states mass, with all bands and valleys, is 7.22 mₑ. Two bands meet at the edge.", "The gap of these bands, 1.73 eV, is well under HSE06's with spin–orbit coupling, 2.99, so a light band's mass is probably too light."], "on_the_method": {"known_error": "These bands' gap is far from HSE06's, which our tests don't cover, and a light band's mass can then be off by a factor of two or more."}}, "run_times": {"this_property": ["r²SCAN single point with band energies, 5 runs (9 atoms, 98 k-points): from 4 s (bands at 1 k-point) to 11 s (bands at 80 k-points) on 4 vCPUs (AMD EPYC), summing to 42 s.", "r²SCAN single point with band energies, 2 runs (9 atoms, 98 k-points, bands at 320 k-points): 9 to 10 s each on 16 vCPUs (AMD EPYC).", "BoltzTraP2, band interpolation and Boltzmann transport (9 atoms, 6 bands, 264 irreducible k-points): 37 s on 4 vCPUs (AMD EPYC).", "Together these used 10 vCPU-minutes."]}}